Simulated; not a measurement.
{"formula": "Sr2(O2)F2", "space_group": "C2/m", "property": "effective masses", "method": {"name": "r²SCAN without spin–orbit coupling or phonons, as the bare bands' conductivity masses, averaged over each edge's carriers at 300 K", "program": "The DFT code and BoltzTraP2 26.3.1", "known_error": "We have no test on bands as narrow as its holes', whose masses depend strongly on the functional, and whose real carriers often hop as small polarons, while in our tests the electrons' masses of 12 semiconductors were 8% off HSE06's."}, "notes": ["A carrier's mass is the harmonic mean over directions.", "The distance to the next band is the least at one k-point, among the states within 0.1 eV of the edge.", "Values are capped at 50 mₑ. A heavier mass is only rough, and the interpolation's noise can make it far too light.", "Coordinates of k are in the reciprocal axes of the conventional cell.", "The remaining notes are on the crystal's structure and ground state.", "The gap in r²SCAN is typically 20 to 30% too narrow, by our tests."], "structure": {"cell": {"a": 6.43, "b": 4.43, "c": 6.546, "beta": 93.71}, "sites": [["Sr", "4i", 0.1983, 0, 0.7594], ["O", "4g", 0, 0.3318, 0], ["F", "4i", 0.1845, 0, 0.3753]], "relaxed_in": "r²SCAN", "starting_structure": "a calculated one from the Open Quantum Materials Database"}, "values": {"electron_mass_mₑ": 1.1, "electron_masses_by_direction_mₑ": {"along b": 0.48, "at 20° from c": 2.0, "at 20° from the normal to the bc plane": 6.2}, "electron_density_of_states_mass_mₑ": 2.6, "effective_density_of_conduction_states_at_300_K_per_cm3": 1e+20, "conduction_bottom_at": "near k = (0, 0.51, 0)", "distance_to_the_next_conduction_band_eV": 1.39, "hole_mass_mₑ": 3.1, "hole_masses_by_direction_mₑ": {"along a": 1.6, "along b": 2.7, "normal to the ab plane": "over 50"}, "hole_density_of_states_mass_mₑ": 5.5, "effective_density_of_valence_states_at_300_K_per_cm3": 3.2e+20, "valence_top_at": "zone-boundary point k = (1, 0, 0)", "distance_to_the_next_valence_band_eV": 0.22}, "ground_state": {"method": "r²SCAN", "program": "dft", "energy_above_hull_meV_per_atom": 22, "magnetic_order": "none"}, "notes_on_the_results": {"notes": ["Holes, whose edge lies at the zone-boundary point k = (1, 0, 0): 1.63 mₑ along a, 2.73 along b and 1000 normal to the ab plane, with a harmonic mean of 3.06. Their density-of-states mass, with all bands and valleys, is 5.47 mₑ. At the edge's own wavevector, the next band lies 0.27 eV lower. Among the states within 0.1 eV of the edge, that vertical distance falls to about 0.22 eV."]}, "run_times": {"this_property": ["r²SCAN single point with band energies, 5 runs (6 atoms, 100 k-points): from 8 s (bands at 252 k-points) to 12 s (bands at 168 k-points) on 4 vCPUs (AMD EPYC), summing to 52 s.", "BoltzTraP2, band interpolation and Boltzmann transport (6 atoms, 3 bands, 675 irreducible k-points): 12 s on 4 vCPUs (AMD EPYC).", "Together these used 4.3 vCPU-minutes."]}}